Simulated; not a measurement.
{"formula": "Sr2Au3Zn4In", "space_group": "P-4m2", "property": "orbital make-up of the electronic states", "method": {"name": "r²SCAN, with Löwdin's projections of the states", "program": "our DFT code", "known_error": "In our tests on 61 crystals, our DFT code and VASP agreed within 0.05 eV on a centre and 1 point on a share nine times in ten, but another choice of orbitals often changes a share by 10 to 60% of itself, and typically moves a centre by 0.1 eV, or by 0.3 for an early metal's d and 0.7 for a metal's p."}, "notes": ["Our DFT code projects the states on free atoms' orbitals, made orthogonal by Löwdin's method, and our own script averages over energy, so counts and shares are approximate.", "A shell's centre is the mean energy of the middle 80% of its filled states, over all its element's atoms, and its marks are the means around their 10% and 90% points. Its count includes its share of the bonds, so a formally empty shell has one too.", "In our tests against measurement (in arXiv:1505.05245 and arXiv:2007.11150), r²SCAN put the d states of Zn and Cd 1.6 to 3.2 eV too high.", "Energies are from the Fermi level, and states are counted down to −12 eV, or −17 for Zn 3d, In 5s and In 5p. A shell may have gaps between its marks, so its centre is a mean and needn't be a level. Weight in a distant band can pull a mark far out, and the centre too.", "Densities of states are of both spins, and are converged to about 5%, except beside narrow peaks and in dips. Those at the Fermi level are averaged over about 0.1 eV, so beside a steep edge they take in its tail.", "The empty d shell of Sr is projected on for the shares, and not for the counts.", "The d shell of Sr is wide enough to take in part of the neighbours' states, so its weight at the Fermi level can be too high.", "These states are calculated without spin–orbit coupling, which would split Au 5d and In 5p."], "caution": "Some of these results are doubtful; see the notes after them.", "structure": {"cell": {"a": 4.391, "c": 11.221}, "sites": [["Sr", "2g", 0, 0.5, 0.2556], ["Au", "1a", 0, 0, 0], ["Au", "2g", 0, 0.5, 0.6293], ["Zn", "1c", 0.5, 0.5, 0.5], ["Zn", "1d", 0, 0, 0.5], ["Zn", "2g", 0, 0.5, 0.8593], ["In", "1b", 0.5, 0.5, 0]], "relaxed_in": "r²SCAN", "starting_structure": "a calculated one from the Alexandria database"}, "values": {"filled_shells": {"Au 5d": {"electrons_per_atom": 9.8, "centre_eV": -4.85, "lower_mark_eV": -6.2, "upper_mark_eV": -4.0}, "Zn 3d": {"electrons_per_atom": 10.0, "centre_eV": -7.52, "lower_mark_eV": -7.8, "upper_mark_eV": -6.9}, "In 5s": {"electrons_per_atom": 1.6, "centre_eV": -5.57, "lower_mark_eV": -8.5, "upper_mark_eV": -1.7}, "In 5p": {"electrons_per_atom": 3.1, "centre_eV": -2.66, "lower_mark_eV": -6.6, "upper_mark_eV": -0.4}}, "states_at_the_fermi_level_per_eV_per_atom": 0.48, "mean_states_per_eV_per_atom_in_ranges_from_the_fermi_level": {"−1.5 to 0 eV": 0.36, "−0.3 to 0 eV": 0.42, "0 to 0.3 eV": 0.46, "0 to 1.5 eV": 0.41}, "shares_at_the_fermi_level_percent": {"Sr 4d": 33, "In 5p": 14, "Au 5d": 4, "In 5s": 1, "Zn 3d": 1, "the rest": 47}, "states_at_the_fermi_level_per_eV_per_atom_of_its_element": {"Sr 4d": 0.78, "Au 5d": 0.067, "Zn 3d": 0.007, "In 5s": 0.058, "In 5p": 0.68}}, "ground_state": {"method": "r²SCAN", "program": "our DFT code", "energy_above_hull_meV_per_atom": 16, "magnetic_order": "none"}, "notes_on_the_results": {"notes": ["Within 1.5 eV of the Fermi level the density of states, per eV and atom and averaged over about 0.1 eV, is highest (0.48) at the Fermi level. Within 1.5 eV of the Fermi level it is lowest (0.28) at the upper end of that range.", "The rest of the states lies in shells that aren't named, such as most elements' outer s, or in no orbital, as between the atoms. At the Fermi level it is so large that the named shells are a poor description. Most metals' empty p shells aren't projected on, so their neighbours' counts and shares take in part of that weight."]}, "run_times": {"this_property": ["Our DFT code, r²SCAN single point with density of states, 2 runs (10 atoms, 256 k-points, 1,350-point k-mesh for the density of states): 35 s each on 16 vCPUs (AMD EPYC).", "Of these, the runs added for the analysis of the shells (methods run: r²SCAN) used 9.3 vCPU-minutes.", "Of these, the runs added for the analysis of the Fermi level (methods run: r²SCAN) used 9.3 vCPU-minutes.", "A calculation may also rest on runs that weren't added for it."]}}